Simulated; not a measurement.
{"formula": "TiPtSi", "space_group": "F-43m", "property": "Seebeck coefficient against doping and temperature", "of": {"carriers": "electrons"}, "method": {"name": "Boltzmann equation at a constant relaxation time, on r²SCAN's bands with spin–orbit coupling", "program": "The DFT code and BoltzTraP2 26.3.1", "known_error": "In our tests on 18 doped crystals with gaps under 1 eV in r²SCAN, it missed 76 measured coefficients by 24 μV/K in the median, and nine in ten by under 100."}, "notes": ["BoltzTraP2 interpolated the bands from 106 k-points that symmetry leaves distinct, and misses further points near the edges by about 1 meV.", "In an intermetallic compound of a transition metal, HSE06 can make the gap far too wide.", "Each mass is that of one parabolic band with as many electrons and the same conductivity or Seebeck coefficient. Those are of the electrons alone, and count the undoped crystal's own among them.", "While one sign of carrier conducts, the coefficient depends on how the relaxation time changes with energy, and not on its length. The second set of values has scattering in proportion to the density of states, which in doped crystals missed measurements by more, nearly always falling short, and sometimes had the wrong sign.", "Doping only moves the Fermi level in the static crystal's bands, which is crude at 10²¹ per cm³. Phonon drag and polarons are left out, and whether the crystal can be so doped or so heated isn't calculated.", "The remaining notes are on the crystal's structure and ground state.", "In an intermetallic compound, boride, carbide or silicide of a transition metal, the gap in r²SCAN can be too wide as well as too narrow.", "With spin–orbit coupling a gap in r²SCAN is usually too narrow, so it needn't be nearer the real one than the gap without."], "caution": "Some of these results are doubtful; see the notes after them.", "structure": {"cell": {"a": 5.868}, "sites": [["Ti", "4a", 0, 0, 0], ["Pt", "4c", 0.25, 0.25, 0.25], ["Si", "4b", 0.5, 0.5, 0.5]], "relaxed_in": "r²SCAN", "starting_structure": "a calculated one from the Alexandria database"}, "values": {"net_doping_per_cm3": [1e+18, 1e+19, 1e+20, 1e+21], "seebeck_coefficient_microvolt_per_K": {"300 K": [-526, -329, -150, -40], "600 K": [-620, -423, -232, -85], "900 K": [-446, -482, -295, -136]}, "seebeck_coefficient_with_scattering_by_density_of_states_microvolt_per_K": {"300 K": [-470, -276, -105, -8], "600 K": [-560, -363, -174, -23], "900 K": [-503, -415, -223, -51]}, "conductivity_over_relaxation_time_1e18_per_ohm_m_s": {"300 K": [0.047, 0.47, 4.6, 36], "600 K": [0.043, 0.43, 4.1, 32], "900 K": [0.063, 0.36, 3.5, 27]}, "undoped_seebeck_coefficient_microvolt_per_K": {"600 K": -355, "900 K": -223}, "undoped_seebeck_coefficient_with_scattering_by_density_of_states_microvolt_per_K": {"600 K": -634, "900 K": -424}, "undoped_conductivity_over_relaxation_time_1e18_per_ohm_m_s": {"600 K": 0.0012, "900 K": 0.046}, "undoped_carriers_of_each_sign_per_cm3": {"600 K": 2e+16, "900 K": 8.8e+17}, "fermi_level_above_the_conduction_band_bottom_eV": {"300 K": [-0.09, -0.03, 0.05, 0.24], "600 K": [-0.25, -0.12, 0.01, 0.22], "900 K": [-0.4, -0.25, -0.06, 0.17]}, "conductivity_mass_in_electron_masses": {"300 K": [0.59, 0.6, 0.62, 0.79], "600 K": [0.66, 0.66, 0.68, 0.87], "900 K": [0.79, 0.79, 0.81, 1.0]}, "seebeck_mass_in_electron_masses": {"300 K": [1.3, 1.3, 1.3, 1.3], "600 K": [1.3, 1.3, 1.4, 1.5], "900 K": [1.5, 1.5, 1.5, 1.8]}, "highest_power_factor_over_relaxation_time_1e10_W_per_m_K2_s": {"300 K": 10, "600 K": 27, "900 K": 50}, "doping_at_that_power_factor_per_cm3": {"300 K": 1e+20, "600 K": 3e+20, "900 K": 1e+21}, "seebeck_coefficient_at_that_power_factor_microvolt_per_K": {"300 K": -132, "600 K": -143, "900 K": -136}, "gap_of_these_bands_eV": 0.94}, "ground_state": {"method": "r²SCAN", "program": "dft", "energy_above_hull_meV_per_atom": 12, "magnetic_order": "none"}, "notes_on_the_results": {"notes": ["The undoped crystal's own electrons and holes change the coefficient by 10 μV/K or more up to 10¹⁸ per cm³ at 900 K, and the second set's often at heavier doping and lower temperature too. Those values hang on the gap, and on giving electrons and holes the same relaxation time. HSE06 gives these bands a gap of 1.55 eV.", "The bands have a gap of 0.94 eV, against a gap of 1.09 eV without spin–orbit coupling.", "Within 0.3 eV of their bottom, the conduction bands have minima at X (3 valleys). Valleys with a barrier of under 15 meV between them count as one.", "The undoped values hang on the gap, and the coefficient above all on the assumption that electrons and holes have the same relaxation time. At 600 K they hold only for a perfect crystal, since a real one's defects can outnumber so few carriers. At 300 K the gap is too wide for the sums to give them.", "The highest power factor is sought among the dopings of 10¹⁷ to 10²¹ per cm³ that give the coefficient the carriers' own sign, and leave the Fermi level within 0.5 eV of the gap. At 900 K it is still rising at one of those limits.", "The remaining notes are on the crystal's structure and ground state.", "The crystal lies 12 meV per atom above another structure of this formula, one from the Materials Project in space group Pnma."]}, "run_times": {"this_property": ["r²SCAN+SOC single point with band energies, 3 runs (3 atoms, 6×6×6 k-mesh): from 7 s (bands at 31 k-points) to 22 s (bands at 80 k-points) on 4 vCPUs (Intel Xeon), summing to 43 s.", "BoltzTraP2, band interpolation and Boltzmann transport (3 atoms, 12 bands, 106 irreducible k-points): 14 s on 4 vCPUs (Intel Xeon).", "BoltzTraP2, band interpolation and search for valleys (3 atoms, 12 bands, 106 irreducible k-points): 5 s on 4 vCPUs (Intel Xeon).", "Together these used 4.1 vCPU-minutes."]}}